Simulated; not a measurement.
{"formula": "RbZn4As2P", "space_group": "P4/mmm", "property": "band gap", "method": {"name": "HSE06, without phonons or spin–orbit coupling, but for the values that name the coupling", "program": "dft", "known_error": "In our tests on 27 semiconductors to which it gave under 1 eV, HSE06 missed the measured gap by 0.2 eV on average."}, "notes": ["The change that spin–orbit coupling makes to the gap is from HSE06 made self-consistent with it.", "In our tests on 16 gaps under 4 eV, HSE06 with the coupling was 0.2 eV narrower than measured on average, and it can be 1 eV narrower in an ionic crystal."], "values": {"band_gap_eV": 0.59, "gap_type": "direct", "valence_top_at": "Γ", "conduction_bottom_at": "Γ", "least_direct_gap_eV": 0.59, "band_gap_with_spin_orbit_eV": 0.52, "least_direct_gap_with_spin_orbit_eV": 0.52}, "structure": {"cell": {"a": 4.107, "c": 10.291}, "sites": [["Rb", "1a", 0, 0, 0], ["Zn", "4i", 0, 0.5, 0.3485], ["As", "2h", 0.5, 0.5, 0.2138], ["P", "1b", 0, 0, 0.5]], "relaxed_in": "r²SCAN", "starting_structure": "a calculated one, made by putting other elements into a structure from the Materials Project or the Crystallography Open Database and relaxing it with the learned potential PET-OMat"}, "ground_state": {"method": "r²SCAN", "program": "dft", "energy_above_hull_meV_per_atom": 0, "band_gap_eV": 0.16, "magnetic_order": "none"}, "run_times": {"this_property": ["HSE06 single point with band energies, 6 runs (8 atoms, 147 k-points): from 13 s to 36 s (both of those: bands at 6 k-points) on 16 vCPUs, summing to 2.0 min.", "r²SCAN+SOC single point with band energies (8 atoms, 72 k-points, with a search for the band edges over many further k-points): 8 s on 16 vCPUs (Intel Xeon).", "HSE06+SOC single point (8 atoms, 147 k-points): 4.3 min on 16 vCPUs (Intel Xeon).", "HSE06+SOC single point with band energies, 3 runs (8 atoms, 147 k-points): from 2.3 min (bands at 6 k-points) to 2.8 min (bands at 5 k-points) on 32 vCPUs (Intel Xeon), summing to 7.5 min.", "Together these used 5.7 vCPU-hours."]}}